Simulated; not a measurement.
{"formula": "Ca2Ga2O5", "space_group": "Ima2", "property": "surface energy and band edges", "of": {"face": "(0 1 1)", "terminations": ["half a plane of O, with Ca2O2 at 0.84 Å beneath it as cut", "half a plane of O, with Ga at 0.60 Å beneath it as cut"]}, "method": {"name": "r²SCAN on a slab", "program": "dft"}, "notes": ["The cut leaves half of one plane on each side, and a face that ends in a whole plane can have very different values.", "The cut breaks 19.5 Ca–O (2.31 to 2.95 Å) and 7.1 Ga–O (1.88 to 1.93 Å) bonds per nm², for the two new faces together.", "The slab's two sides differ, so its energy and stress are their means, and any pair of numbers is in the order of the terminations.", "The slab is bare and stoichiometric. A learned potential (PET-OMat) chose its cut.", "The remaining notes are on the crystal's structure and ground state.", "The gap in r²SCAN is typically 20 to 30% too narrow, by our tests."], "caution": "Some of these results are doubtful; see the notes after them.", "values": {"mean_surface_energy_J_per_m2": null, "ionisation_energy_eV": null, "electron_affinity_eV": null}, "structure": {"cell": {"a": 14.581, "b": 5.57, "c": 5.351}, "sites": [["Ca", "8c", 0.1071, 0.0276, 0], ["Ga", "4a", 0, 0, 0.4884], ["Ga", "4b", 0.25, 0.5706, 0.0354], ["O", "4b", 0.25, 0.6238, 0.3855], ["O", "8c", 0.0142, 0.7458, 0.2401], ["O", "8c", 0.1411, 0.0702, 0.4581]], "relaxed_in": "r²SCAN", "starting_structure": "a calculated one from the Materials Project", "slab": {"atoms": 180, "thickness_A": 19.3, "surface_cell": {"a": 8.25, "b": 13.69, "gamma": 94.3}}}, "ground_state": {"method": "r²SCAN", "program": "dft", "energy_above_hull_meV_per_atom": 9, "magnetic_order": "none"}, "notes_on_the_results": {"notes": ["As cut, the slab has an electric field inside, from a polar cut or from charge that passes between its sides, and it wasn't relaxed. Another termination of this face needn't have one. Such a field tilts a slab's levels, and makes its energy depend on its thickness. So its figures are unreliable, and none is given as a value."], "on_the_method": {"known_error": "None applies, since it gives no value."}}, "run_times": {"this_property": ["The learned potential PET-OMat, first guess at the structure, which DFT may not use (18 atoms): 9 s on 4 vCPUs (Intel Xeon).", "The learned potential PET-OMat, screening and relaxations of candidate slabs, 4 runs (at most 128 atoms): from 1.7 min (1 face) to 6.5 min (12 faces) on 16 vCPUs, summing to 13 min.", "r²SCAN relaxation in a fixed cell, 6 runs (cell with vacuum): from 3.9 min (72 atoms, 4 k-points, 8 steps) to 67 min (108 atoms, 4 k-points, 22 steps) on 16 vCPUs, summing to 1.9 h.", "r²SCAN single point, 20 runs: from 20 s (36 atoms, 42 k-points) to 25 min (108 atoms, 42 k-points, cell with vacuum) on 16 vCPUs, summing to 1.9 h.", "r²SCAN single point, 6 runs: from 18 s (18 atoms, 63 k-points) to 2.6 min (72 atoms, 3 k-points, cell with vacuum) on 4 vCPUs (AMD EPYC), summing to 6.7 min.", "r²SCAN single point, 2 runs (180 atoms, 28 k-points, cell with vacuum): 38 min each on 32 vCPUs (AMD EPYC).", "r²SCAN single point with band energies, 3 runs (108 atoms, cell with vacuum): from 7.4 min (8 k-points, bands at 18 k-points) to 12 min (6 k-points, bands at 17 k-points) on 16 vCPUs (AMD EPYC), summing to 27 min.", "r²SCAN single point with band energies, 2 runs (18 atoms, 32 k-points, bands at 1 k-point): 7 to 9 s each on 4 vCPUs (AMD EPYC).", "HSE06 single point, 4 runs: from 28 s (18 atoms, 32 k-points) to 44 min (72 atoms, 4 k-points, cell with vacuum) on 16 vCPUs, summing to 92 min.", "Together these used 137 vCPU-hours.", "These runs were for 7 cuts of its faces together."]}}